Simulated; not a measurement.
{"material": "TiRh₃ on SiGe(001)", "family": "metallic compounds on silicon and germanium", "design": {"semiconductor": "SiGe", "face": "(001)", "contact": "TiRh3"}, "name": "TiRh₃ on SiGe(001)", "semiconductor": "SiGe", "semiconductor_face": "(001)", "contact": "TiRh3", "contact_structure": "relaxed from COD 1537861", "contact_space_group": "Pm-3m", "spin": "none, so any magnetic order is left out", "terminating_element": null, "segregated_element": null, "method": "Periodic cells of alternating semiconductor and contact, each with two interfaces and its own orientation of the contact, which takes the strain. The learned potential PET-MAD chose each cell's endings and arrangement. Our DFT code then relaxed all but the semiconductor's middle in r²SCAN (PAW, 480 eV). A barrier joins r²SCAN's Fermi level to the bulk's HSE06 band edges through the electrostatic potential in that middle, with spin–orbit coupling in the valence edge. It and the interface energy are means of the cell's two interfaces. The interface energy is against the bulk semiconductor and the strained contact, whose strain energy is the learned potential's, at the chemical potentials given, which are in the middle of any range that is left free, and against the pure element for any added atoms. That with no reservoir has each cell at the potentials that favour it least, of those that the two crystals allow. A relaxation has settled once its forces are under 0.12 eV/Å and the next step promises under 0.03 eV, or once they are under 0.35 eV/Å and two steps have gained under 0.03 eV.", "check_against_measurements": {"summary": "This method failed its comparison with measurements on such contacts. Against published barriers of 12 compound contacts on Si and Ge, half of them sputtered nitrides and most with one reading, it was 0.30 eV off (root mean square). The difference between two contacts was 0.36 eV off, which is worse than the 0.26 eV of predicting none, and had the right sign in only 7 of 18 pairs that differ by 0.2 eV or more. Three of the nitrides, including the worst miss, had an amorphous layer at the interface, which the calculation lacks, but it fails without them too. SiGe and interface energies are unchecked. So these values are this method's, and aren't known to be a real contact's.", "properties": {}}, "notes": ["every interface is clean and at 0 K; the search lets the outer 3 to 4 Å of each crystal mix, which for a reactive metal can take up most or all of the contact, as that may be only 11 Å thick", "the search is short and can miss the lowest arrangement, and the barriers have no image lowering or band bending", "the k-mesh is shifted to leave out the zone's centre, so states at a band's very edge aren't sampled; a negative barrier means that the Fermi level lies in the band, and its size is rough", "VASP supplied the band edges' small steps from the k-mesh to the true extrema, and the spin–orbit shift", "SiGe is an ordered crystal, which stands for the alloy with equal parts"], "caution": "Some of these results are doubtful; see the notes after them.", "electron_barrier_eV": 0.77, "hole_barrier_eV": 0.27, "hse06_band_gap_eV": 1.03, "interface_energy_J_per_m2": -0.49, "interface_energy_with_no_reservoir_J_per_m2": -0.11, "values_are": "means over the cells", "cells_without_a_result": 0, "barrier_standard_error_eV": 0.1, "barrier_standard_error_is": "from the 0.14 eV by which such a contact's cells usually scatter", "chemical_potentials_against_the_elements_eV": {"Si": 0.01, "Ge": 0.01, "Ti": -1.36, "Rh": -0.45}, "cells": [{"contact_face": "(100)", "contact_strains_percent": [2.6, 2.6], "area_angstrom2": 76.9, "formula": "Ge40Rh55Si46Ti16", "electron_barrier_eV": 0.75, "hole_barrier_eV": 0.28, "interface_energy_J_per_m2": -0.65, "rough_electron_barriers_at_the_semiconductors_upper_and_lower_faces_from_the_field_in_its_middle_eV": [0.57, 0.93], "depth_of_the_deepest_atom_whose_bonding_differs_from_the_bulks_angstrom": 5.5, "k_mesh": [4, 4, 1], "largest_force_eV_per_angstrom": 0.097, "relaxation_settled": true, "thickest_mixed_layer_angstrom": 3.2, "contact_atoms": 71, "contact_atoms_over_3.6_angstrom_from_the_semiconductors": 25, "structure_from_the_learned_potential": {"lattice_angstrom": [[3.921, 7.841, 0.0], [-7.841, 3.921, 0.0], [-2.93, -0.921, 35.68]], "species": ["Ti", "Ti", "Ti", "Ti", "Rh", "Rh", "Ti", "Rh", "Rh", "Rh", "Si", "Si", "Si", "Si", "Rh", "Rh", "Rh", "Rh", "Rh", "Rh", "Si", "Si", "Rh", "Rh", "Ge", "Rh", "Rh", "Ge", "Ge", "Ge", "Ge", "Si", "Si", "Si", "Si", "Si", "Ge", "Ge", "Ge", "Ge", "Ge", "Si", "Si", "Si", "Si", "Si", "Ge", "Ge", "Ge", "Ge", "Ge", "Si", "Si", "Si", "Si", "Si", "Ge", "Ge", "Ge", "Ge", "Ge", "Si", "Si", "Si", "Si", "Si", "Ge", "Ge", "Ge", "Ge", "Ge", "Si", "Si", "Si", "Si", "Si", "Ge", "Ge", "Ge", "Ge", "Ge", "Si", "Si", "Si", "Si", "Si", "Ge", "Ge", "Ge", "Ge", "Ge", "Si", "Si", "Si", "Si", "Si", "Rh", "Rh", "Ge", "Ge", "Ge", "Ge", "Ge", "Ti", "Si", "Rh", "Rh", "Si", "Rh", "Rh", "Rh", "Rh", "Rh", "Rh", "Si", "Si", "Si", "Rh", "Rh", "Rh", "Rh", "Rh", "Ti", "Ti", "Ti", "Ti", "Ti", "Rh", "Rh", "Rh", "Rh", "Rh", "Rh", "Rh", "Rh", "Rh", "Rh", "Ti", "Ti", "Ti", "Ti", "Ti", "Rh", "Rh", "Rh", "Rh", "Rh", "Rh", "Rh", "Rh", "Rh", "Rh", "Rh", "Rh", "Rh", "Rh", "Rh"], "cartesian_positions_angstrom": [[-4.192, 6.638, -15.107], [-1.742, 3.367, -15.091], [1.427, 5.986, -15.013], [-0.76, 9.098, -14.955], [-4.551, 3.903, -14.934], [0.979, 3.237, -14.909], [-7.164, 4.281, -14.789], [-3.713, 9.126, -14.699], [-1.552, 6.165, -14.731], [1.949, 8.548, -14.692], [-3.11, 4.938, -13.32], [-0.319, 4.794, -13.224], [-5.617, 8.09, -13.182], [-2.142, 7.912, -13.083], [-3.191, 2.595, -13.044], [-2.023, 10.353, -12.898], [0.168, 7.258, -12.873], [-5.43, 5.615, -12.923], [-0.339, 2.367, -12.761], [2.955, 6.564, -12.655], [1.934, 8.634, -12.199], [-7.243, 4.27, -11.886], [-3.952, 7.928, -11.675], [-1.89, 5.931, -11.549], [-4.44, 3.739, -11.277], [0.859, 4.678, -11.231], [0.083, 9.313, -10.611], [-3.774, 9.966, -10.359], [-4.135, 5.997, -10.286], [0.049, 6.904, -10.312], [-0.012, 2.459, -10.294], [1.982, 5.841, -9.119], [-2.114, 1.925, -9.141], [-1.698, 9.748, -9.1], [-1.973, 5.906, -9.077], [-5.996, 5.9, -8.851], [-1.984, 3.901, -7.711], [1.999, 7.839, -7.675], [-1.992, 7.846, -7.633], [-5.856, 3.844, -7.629], [1.95, 3.976, -7.564], [0.014, 7.835, -6.277], [-3.901, 3.93, -6.25], [-3.919, 7.852, -6.22], [0.014, -0.021, -6.256], [-0.05, 3.928, -6.254], [-3.921, 1.96, -4.852], [-3.921, 5.881, -4.852], [-3.921, 9.802, -4.852], [0.0, 1.96, -4.852], [0.0, 5.881, -4.852], [1.96, 5.881, -3.465], [-1.96, 1.96, -3.465], [-1.96, 5.881, -3.465], [-1.96, 9.802, -3.465], [-5.881, 5.881, -3.465], [1.96, 7.841, -2.079], [-1.96, 3.921, -2.079], [-1.96, 7.841, -2.079], [-5.881, 3.921, -2.079], [1.96, 3.921, -2.079], [-3.921, 7.841, -0.693], [0.0, 0.0, -0.693], [0.0, 3.921, -0.693], [0.0, 7.841, -0.693], [-3.921, 3.921, -0.693], [-3.921, 9.802, 0.693], [0.0, 1.96, 0.693], [0.0, 5.881, 0.693], [-3.921, 1.96, 0.693], [-3.921, 5.881, 0.693], [-1.96, 5.881, 2.079], [-1.96, 9.802, 2.079], [-5.881, 5.881, 2.079], [1.96, 5.881, 2.079], [-1.96, 1.96, 2.079], [-1.96, 7.841, 3.465], [-5.881, 3.921, 3.465], [1.96, 3.921, 3.465], [1.96, 7.841, 3.465], [-1.96, 3.921, 3.465], [0.0, 3.921, 4.852], [0.0, 7.841, 4.852], [-3.921, 3.921, 4.852], [-3.921, 7.841, 4.852], [0.0, 0.0, 4.852], [0.109, 5.848, 6.304], [-3.96, 1.972, 6.21], [-3.841, 5.907, 6.296], [-3.972, 9.799, 6.246], [-0.011, 1.953, 6.155], [-1.969, 10.656, 7.39], [-1.978, 2.021, 7.493], [-6.015, 5.261, 7.563], [-1.86, 5.776, 7.672], [1.954, 5.699, 7.948], [-4.742, 6.92, 8.64], [-3.585, 9.586, 8.818], [1.83, 7.958, 8.875], [0.706, 3.414, 8.996], [-1.897, 3.792, 9.118], [-2.237, 7.605, 9.198], [-7.327, 4.216, 9.389], [-4.696, 2.416, 9.682], [-4.315, 5.37, 10.255], [-0.042, 7.562, 10.274], [1.762, 5.125, 10.407], [-4.196, 10.156, 11.202], [-0.368, 3.39, 11.248], [-1.093, 0.569, 11.278], [-3.151, 3.65, 11.258], [-2.089, 9.204, 11.335], [-5.986, 4.203, 11.394], [-2.533, 6.459, 11.422], [-5.74, 6.896, 11.582], [-0.166, 5.738, 11.704], [0.558, 9.135, 11.781], [-0.89, 7.696, 13.183], [-4.352, 5.435, 13.197], [1.233, 4.509, 13.223], [-3.52, 10.752, 13.34], [-1.933, 2.215, 13.36], [-3.797, 8.033, 13.377], [0.626, 1.708, 13.404], [1.685, 7.211, 13.431], [-4.775, 2.73, 13.451], [-1.722, 4.811, 13.494], [0.032, 6.086, 15.154], [-2.299, 9.209, 15.167], [-0.768, 0.598, 15.216], [-3.156, 3.776, 15.215], [-5.461, 6.89, 15.154], [-5.074, 9.588, 15.16], [0.425, 8.841, 15.199], [-5.868, 4.178, 15.208], [-0.346, 3.367, 15.208], [-2.715, 6.521, 15.14], [1.565, 7.244, 17.024], [-4.665, 2.56, 17.068], [-7.009, 5.745, 17.083], [-1.524, 4.956, 17.07], [-3.926, 8.044, 17.05], [1.22, 4.539, 17.056], [-1.14, 7.631, 17.062], [-3.514, 10.764, 17.059], [-1.952, 2.209, 17.059], [-4.275, 5.362, 17.065], [0.085, 6.091, 18.988], [-2.311, 9.213, 18.91], [-0.809, 0.604, 18.894], [-3.13, 3.796, 18.92], [-5.443, 6.896, 18.946], [-5.099, 9.598, 18.956], [0.436, 8.805, 18.933], [-5.87, 4.145, 18.898], [-0.364, 3.39, 18.906], [-2.707, 6.506, 18.98]]}, "structure_relaxed_in_r2scan": {"lattice_angstrom": [[3.921, 7.841, 0.0], [-7.841, 3.921, 0.0], [-2.963, -0.886, 35.697]], "species": ["Ti", "Ti", "Ti", "Ti", "Rh", "Rh", "Ti", "Rh", "Rh", "Rh", "Si", "Si", "Si", "Si", "Rh", "Rh", "Rh", "Rh", "Rh", "Rh", "Si", "Si", "Rh", "Rh", "Ge", "Rh", "Rh", "Ge", "Ge", "Ge", "Ge", "Si", "Si", "Si", "Si", "Si", "Ge", "Ge", "Ge", "Ge", "Ge", "Si", "Si", "Si", "Si", "Si", "Ge", "Ge", "Ge", "Ge", "Ge", "Si", "Si", "Si", "Si", "Si", "Ge", "Ge", "Ge", "Ge", "Ge", "Si", "Si", "Si", "Si", "Si", "Ge", "Ge", "Ge", "Ge", "Ge", "Si", "Si", "Si", "Si", "Si", "Ge", "Ge", "Ge", "Ge", "Ge", "Si", "Si", "Si", "Si", "Si", "Ge", "Ge", "Ge", "Ge", "Ge", "Si", "Si", "Si", "Si", "Si", "Rh", "Rh", "Ge", "Ge", "Ge", "Ge", "Ge", "Ti", "Si", "Rh", "Rh", "Si", "Rh", "Rh", "Rh", "Rh", "Rh", "Rh", "Si", "Si", "Si", "Rh", "Rh", "Rh", "Rh", "Rh", "Ti", "Ti", "Ti", "Ti", "Ti", "Rh", "Rh", "Rh", "Rh", "Rh", "Rh", "Rh", "Rh", "Rh", "Rh", "Ti", "Ti", "Ti", "Ti", "Ti", "Rh", "Rh", "Rh", "Rh", "Rh", "Rh", "Rh", "Rh", "Rh", "Rh", "Rh", "Rh", "Rh", "Rh", "Rh"], "cartesian_positions_angstrom": [[-4.155, 6.679, -15.1], [-1.7, 3.379, -15.115], [1.486, 5.923, -15.027], [-0.77, 9.086, -14.984], [-4.524, 3.87, -14.939], [1.007, 3.18, -14.924], [-7.124, 4.274, -14.913], [-3.628, 9.18, -14.722], [-1.487, 6.165, -14.824], [1.92, 8.538, -14.739], [-3.068, 4.96, -13.353], [-0.368, 4.876, -13.21], [-5.792, 7.962, -13.084], [-2.16, 7.893, -13.118], [-3.165, 2.589, -13.046], [-2.003, 10.436, -12.866], [0.12, 7.297, -12.878], [-5.428, 5.527, -12.947], [-0.304, 2.432, -12.671], [2.909, 6.485, -12.64], [1.964, 8.615, -12.298], [-7.326, 4.25, -12.056], [-3.984, 7.871, -11.773], [-1.915, 5.907, -11.494], [-4.323, 3.806, -11.272], [0.78, 4.757, -11.174], [0.109, 9.354, -10.613], [-3.728, 9.85, -10.386], [-4.13, 6.067, -10.215], [0.003, 6.961, -10.319], [-0.064, 2.598, -10.232], [2.013, 5.808, -9.137], [-2.128, 1.957, -9.1], [-1.662, 9.745, -9.086], [-2.013, 5.905, -9.017], [-6.032, 5.894, -8.839], [-1.995, 3.902, -7.663], [1.985, 7.828, -7.693], [-1.986, 7.87, -7.615], [-5.87, 3.838, -7.624], [1.96, 3.97, -7.551], [0.015, 7.832, -6.265], [-3.924, 3.937, -6.231], [-3.917, 7.848, -6.204], [-0.001, -0.026, -6.252], [-0.039, 3.93, -6.239], [-3.921, 1.96, -4.852], [-3.921, 5.881, -4.852], [-3.921, 9.802, -4.852], [0.0, 1.96, -4.852], [0.0, 5.881, -4.852], [1.96, 5.881, -3.465], [-1.96, 1.96, -3.465], [-1.96, 5.881, -3.465], [-1.96, 9.802, -3.465], [-5.881, 5.881, -3.465], [1.96, 7.841, -2.079], [-1.96, 3.921, -2.079], [-1.96, 7.841, -2.079], [-5.881, 3.921, -2.079], [1.96, 3.921, -2.079], [-3.921, 7.841, -0.693], [0.0, 0.0, -0.693], [0.0, 3.921, -0.693], [0.0, 7.841, -0.693], [-3.921, 3.921, -0.693], [-3.921, 9.802, 0.693], [0.0, 1.96, 0.693], [0.0, 5.881, 0.693], [-3.921, 1.96, 0.693], [-3.921, 5.881, 0.693], [-1.96, 5.881, 2.079], [-1.96, 9.802, 2.079], [-5.881, 5.881, 2.079], [1.96, 5.881, 2.079], [-1.96, 1.96, 2.079], [-1.96, 7.841, 3.465], [-5.881, 3.921, 3.465], [1.96, 3.921, 3.465], [1.96, 7.841, 3.465], [-1.96, 3.921, 3.465], [0.0, 3.921, 4.852], [0.0, 7.841, 4.852], [-3.921, 3.921, 4.852], [-3.921, 7.841, 4.852], [0.0, 0.0, 4.852], [0.114, 5.838, 6.301], [-3.927, 1.968, 6.224], [-3.822, 5.912, 6.294], [-3.905, 9.805, 6.236], [-0.004, 1.951, 6.145], [-1.931, 10.681, 7.402], [-1.951, 1.937, 7.517], [-6.006, 5.283, 7.548], [-1.857, 5.744, 7.69], [1.97, 5.56, 7.912], [-4.703, 6.968, 8.576], [-3.6, 9.645, 8.792], [1.866, 7.83, 8.871], [0.732, 3.334, 9.017], [-1.939, 3.726, 9.15], [-2.218, 7.616, 9.193], [-7.283, 4.242, 9.431], [-4.707, 2.432, 9.722], [-4.32, 5.463, 10.274], [-0.023, 7.588, 10.277], [1.728, 5.094, 10.391], [-4.262, 10.096, 11.273], [-0.374, 3.372, 11.222], [-1.053, 0.544, 11.308], [-3.197, 3.702, 11.28], [-2.113, 9.245, 11.349], [-5.965, 4.278, 11.428], [-2.54, 6.526, 11.422], [-5.742, 6.905, 11.667], [-0.219, 5.741, 11.667], [0.594, 9.15, 11.774], [-0.942, 7.728, 13.211], [-4.312, 5.442, 13.238], [1.175, 4.542, 13.223], [-3.5, 10.78, 13.34], [-1.94, 2.245, 13.354], [-3.823, 8.043, 13.437], [0.594, 1.703, 13.425], [1.648, 7.235, 13.471], [-4.771, 2.719, 13.478], [-1.714, 4.852, 13.533], [0.024, 6.111, 15.183], [-2.306, 9.238, 15.187], [-0.78, 0.613, 15.211], [-3.152, 3.788, 15.225], [-5.469, 6.918, 15.166], [-5.081, 9.604, 15.147], [0.427, 8.85, 15.208], [-5.873, 4.202, 15.21], [-0.35, 3.387, 15.214], [-2.713, 6.548, 15.16], [1.573, 7.272, 17.042], [-4.683, 2.591, 17.067], [-7.013, 5.753, 17.077], [-1.53, 4.969, 17.069], [-3.919, 8.067, 17.057], [1.215, 4.569, 17.065], [-1.14, 7.662, 17.076], [-3.524, 10.788, 17.066], [-1.948, 2.217, 17.074], [-4.278, 5.386, 17.083], [0.07, 6.104, 19.0], [-2.304, 9.235, 18.938], [-0.791, 0.63, 18.92], [-3.123, 3.806, 18.933], [-5.454, 6.914, 18.932], [-5.095, 9.615, 18.968], [0.44, 8.824, 18.943], [-5.889, 4.165, 18.934], [-0.36, 3.411, 18.929], [-2.715, 6.519, 19.007]]}}, {"contact_face": "(110)", "contact_strains_percent": [2.6, -3.2], "area_angstrom2": 61.5, "formula": "Ge36Rh52Si41Ti15", "electron_barrier_eV": 0.78, "hole_barrier_eV": 0.25, "interface_energy_J_per_m2": -0.33, "rough_electron_barriers_at_the_semiconductors_upper_and_lower_faces_from_the_field_in_its_middle_eV": [0.85, 0.72], "k_mesh": [6, 2, 1], "largest_force_eV_per_angstrom": 0.031, "relaxation_settled": true, "thickest_mixed_layer_angstrom": 2.5, "contact_atoms": 67, "contact_atoms_over_3.6_angstrom_from_the_semiconductors": 36, "structure_from_the_learned_potential": {"lattice_angstrom": [[3.921, 3.921, 0.0], [-7.841, 7.841, 0.0], [-1.833, 0.195, 40.834]], "species": ["Rh", "Rh", "Rh", "Rh", "Rh", "Rh", "Ti", "Ti", "Ti", "Rh", "Rh", "Rh", "Si", "Si", "Rh", "Rh", "Rh", "Rh", "Si", "Si", "Rh", "Ge", "Ge", "Rh", "Rh", "Ge", "Ge", "Si", "Si", "Si", "Si", "Ge", "Ge", "Ge", "Ge", "Si", "Si", "Si", "Si", "Ge", "Ge", "Ge", "Ge", "Si", "Si", "Si", "Si", "Ge", "Ge", "Ge", "Ge", "Si", "Si", "Si", "Si", "Ge", "Ge", "Ge", "Ge", "Si", "Si", "Si", "Si", "Ge", "Ge", "Ge", "Ge", "Si", "Si", "Si", "Si", "Ge", "Ge", "Ge", "Ge", "Si", "Si", "Si", "Si", "Ge", "Ge", "Ge", "Ge", "Si", "Si", "Si", "Si", "Ge", "Ge", "Rh", "Ge", "Ge", "Si", "Si", "Si", "Si", "Rh", "Rh", "Rh", "Rh", "Rh", "Si", "Rh", "Rh", "Rh", "Ti", "Ti", "Ti", "Rh", "Rh", "Rh", "Rh", "Rh", "Rh", "Ti", "Ti", "Ti", "Rh", "Rh", "Rh", "Rh", "Rh", "Rh", "Rh", "Rh", "Rh", "Ti", "Ti", "Ti", "Rh", "Rh", "Rh", "Rh", "Rh", "Rh", "Rh", "Rh", "Rh", "Ti", "Ti", "Ti", "Rh", "Rh", "Rh"], "cartesian_positions_angstrom": [[-4.538, 7.595, -15.528], [-2.598, 9.51, -15.516], [-1.948, 4.91, -15.491], [2.645, 4.348, -15.438], [-0.019, 6.906, -15.416], [0.7, 2.401, -15.398], [-6.739, 7.882, -14.33], [-4.332, 5.352, -14.276], [-1.579, 2.636, -14.217], [-4.772, 9.876, -14.075], [-2.401, 7.171, -14.09], [0.317, 4.71, -13.843], [-1.911, 5.05, -13.1], [2.428, 4.031, -13.002], [-2.462, 9.436, -12.632], [0.702, 2.091, -12.581], [-0.114, 7.573, -12.523], [-4.685, 7.768, -12.238], [-7.086, 7.596, -11.754], [-2.423, 7.106, -11.758], [-2.017, 2.133, -11.445], [0.092, 4.338, -11.406], [-4.572, 5.631, -10.915], [-2.218, 4.953, -10.776], [2.489, 3.526, -10.613], [-3.985, 9.311, -10.444], [-0.042, 1.629, -10.21], [1.227, 6.048, -9.139], [-2.071, 9.667, -8.983], [-1.204, 5.928, -8.927], [1.846, 1.976, -8.872], [1.894, 4.063, -7.684], [-1.956, 3.958, -7.693], [-5.874, 7.763, -7.632], [-1.883, 7.795, -7.574], [3.881, 3.939, -6.282], [-0.029, 3.897, -6.254], [-3.858, 3.959, -6.221], [-3.897, 7.812, -6.252], [0.0, 1.96, -4.852], [0.0, 5.881, -4.852], [-3.921, 5.881, -4.852], [-3.921, 9.802, -4.852], [-1.96, 9.802, -3.465], [1.96, 1.96, -3.465], [-1.96, 1.96, -3.465], [-1.96, 5.881, -3.465], [-5.881, 7.841, -2.079], [1.96, 3.921, -2.079], [-1.96, 3.921, -2.079], [-1.96, 7.841, -2.079], [-3.921, 3.921, -0.693], [-3.921, 7.841, -0.693], [3.921, 3.921, -0.693], [0.0, 3.921, -0.693], [-3.921, 5.881, 0.693], [-3.921, 9.802, 0.693], [0.0, 1.96, 0.693], [0.0, 5.881, 0.693], [-1.96, 1.96, 2.079], [-1.96, 5.881, 2.079], [-5.881, 5.881, 2.079], [1.96, 1.96, 2.079], [-1.96, 3.921, 3.465], [-1.96, 7.841, 3.465], [-5.881, 7.841, 3.465], [1.96, 3.921, 3.465], [3.921, 3.921, 4.852], [0.0, 3.921, 4.852], [0.0, 7.841, 4.852], [-3.921, 7.841, 4.852], [0.052, 1.962, 6.202], [-0.009, 5.882, 6.256], [-3.988, 5.88, 6.248], [-3.893, 9.792, 6.272], [-1.885, 1.986, 7.568], [-2.036, 5.872, 7.603], [-5.867, 9.794, 7.638], [-1.979, 9.762, 7.756], [1.982, 3.953, 8.936], [-1.945, 3.921, 8.997], [-5.913, 7.871, 9.107], [-1.984, 7.722, 9.132], [0.057, 4.649, 10.183], [0.066, 7.046, 10.28], [-0.089, 0.179, 10.461], [-3.982, 7.73, 10.516], [-0.833, 2.303, 11.47], [-3.551, 9.824, 11.527], [0.492, 4.101, 12.486], [0.165, 7.043, 12.715], [-4.106, 7.295, 12.978], [3.15, 3.982, 13.068], [-2.001, 9.446, 13.256], [1.135, 2.054, 13.422], [-1.465, 4.981, 13.442], [-1.631, 2.157, 13.932], [-4.384, 9.636, 14.012], [-1.925, 7.227, 14.17], [-3.71, 5.109, 14.192], [-6.397, 7.723, 14.259], [0.696, 4.387, 14.842], [1.159, 2.23, 15.72], [-1.462, 4.858, 15.735], [-4.127, 7.424, 15.772], [0.419, 6.876, 15.92], [3.189, 4.132, 15.941], [-2.16, 9.385, 15.953], [-1.16, 2.539, 17.077], [-4.45, 9.713, 17.111], [-3.774, 5.158, 17.115], [-1.826, 7.098, 17.119], [-6.383, 7.769, 17.13], [0.816, 4.512, 17.196], [1.112, 2.209, 18.566], [-1.489, 4.822, 18.564], [-4.09, 7.45, 18.498], [3.095, 4.174, 18.515], [0.474, 6.799, 18.505], [-2.151, 9.39, 18.52], [-6.376, 7.764, 19.88], [-1.159, 2.547, 19.863], [-3.773, 5.163, 19.872], [-4.429, 9.73, 19.873], [0.809, 4.512, 19.905], [-1.807, 7.116, 19.882], [3.091, 4.187, 21.242], [0.478, 6.79, 21.249], [-2.144, 9.4, 21.258], [1.12, 2.215, 21.25], [-1.485, 4.828, 21.247], [-4.091, 7.444, 21.249], [-4.434, 9.743, 22.604], [0.792, 4.505, 22.623], [-1.798, 7.098, 22.63], [-6.39, 7.771, 22.609], [-1.169, 2.557, 22.628], [-3.764, 5.138, 22.603], [1.106, 2.232, 24.017], [-1.483, 4.841, 24.002], [-4.075, 7.433, 23.91], [3.083, 4.203, 23.963], [0.473, 6.778, 24.009], [-2.131, 9.391, 23.953]]}, "structure_relaxed_in_r2scan": {"lattice_angstrom": [[3.921, 3.921, 0.0], [-7.841, 7.841, 0.0], [-1.819, 0.191, 40.77]], "species": ["Rh", "Rh", "Rh", "Rh", "Rh", "Rh", "Ti", "Ti", "Ti", "Rh", "Rh", "Rh", "Si", "Si", "Rh", "Rh", "Rh", "Rh", "Si", "Si", "Rh", "Ge", "Ge", "Rh", "Rh", "Ge", "Ge", "Si", "Si", "Si", "Si", "Ge", "Ge", "Ge", "Ge", "Si", "Si", "Si", "Si", "Ge", "Ge", "Ge", "Ge", "Si", "Si", "Si", "Si", "Ge", "Ge", "Ge", "Ge", "Si", "Si", "Si", "Si", "Ge", "Ge", "Ge", "Ge", "Si", "Si", "Si", "Si", "Ge", "Ge", "Ge", "Ge", "Si", "Si", "Si", "Si", "Ge", "Ge", "Ge", "Ge", "Si", "Si", "Si", "Si", "Ge", "Ge", "Ge", "Ge", "Si", "Si", "Si", "Si", "Ge", "Ge", "Rh", "Ge", "Ge", "Si", "Si", "Si", "Si", "Rh", "Rh", "Rh", "Rh", "Rh", "Si", "Rh", "Rh", "Rh", "Ti", "Ti", "Ti", "Rh", "Rh", "Rh", "Rh", "Rh", "Rh", "Ti", "Ti", "Ti", "Rh", "Rh", "Rh", "Rh", "Rh", "Rh", "Rh", "Rh", "Rh", "Ti", "Ti", "Ti", "Rh", "Rh", "Rh", "Rh", "Rh", "Rh", "Rh", "Rh", "Rh", "Ti", "Ti", "Ti", "Rh", "Rh", "Rh"], "cartesian_positions_angstrom": [[-4.543, 7.587, -15.471], [-2.616, 9.502, -15.49], [-1.967, 4.895, -15.498], [2.62, 4.344, -15.45], [-0.028, 6.886, -15.405], [0.68, 2.392, -15.394], [-6.748, 7.877, -14.349], [-4.34, 5.328, -14.278], [-1.601, 2.624, -14.247], [-4.801, 9.908, -14.079], [-2.375, 7.164, -14.11], [0.301, 4.676, -13.869], [-1.906, 5.046, -13.11], [2.422, 4.071, -13.013], [-2.474, 9.406, -12.618], [0.646, 2.078, -12.596], [-0.145, 7.572, -12.46], [-4.72, 7.784, -12.292], [-7.069, 7.596, -11.758], [-2.472, 7.098, -11.778], [-2.0, 2.127, -11.435], [0.073, 4.324, -11.42], [-4.572, 5.67, -10.935], [-2.217, 4.99, -10.768], [2.521, 3.526, -10.635], [-3.979, 9.299, -10.439], [-0.031, 1.645, -10.197], [1.231, 6.025, -9.114], [-2.056, 9.673, -8.974], [-1.193, 5.917, -8.907], [1.883, 1.995, -8.856], [1.896, 4.071, -7.656], [-1.962, 3.953, -7.68], [-5.866, 7.767, -7.627], [-1.878, 7.786, -7.568], [3.892, 3.937, -6.268], [-0.03, 3.896, -6.231], [-3.864, 3.958, -6.203], [-3.888, 7.812, -6.245], [0.0, 1.96, -4.852], [0.0, 5.881, -4.852], [-3.921, 5.881, -4.852], [-3.921, 9.802, -4.852], [-1.96, 9.802, -3.465], [1.96, 1.96, -3.465], [-1.96, 1.96, -3.465], [-1.96, 5.881, -3.465], [-5.881, 7.841, -2.079], [1.96, 3.921, -2.079], [-1.96, 3.921, -2.079], [-1.96, 7.841, -2.079], [-3.921, 3.921, -0.693], [-3.921, 7.841, -0.693], [3.921, 3.921, -0.693], [0.0, 3.921, -0.693], [-3.921, 5.881, 0.693], [-3.921, 9.802, 0.693], [0.0, 1.96, 0.693], [0.0, 5.881, 0.693], [-1.96, 1.96, 2.079], [-1.96, 5.881, 2.079], [-5.881, 5.881, 2.079], [1.96, 1.96, 2.079], [-1.96, 3.921, 3.465], [-1.96, 7.841, 3.465], [-5.881, 7.841, 3.465], [1.96, 3.921, 3.465], [3.921, 3.921, 4.852], [0.0, 3.921, 4.852], [0.0, 7.841, 4.852], [-3.921, 7.841, 4.852], [0.04, 1.964, 6.203], [0.005, 5.882, 6.255], [-3.989, 5.885, 6.25], [-3.901, 9.793, 6.266], [-1.884, 1.979, 7.581], [-2.022, 5.882, 7.581], [-5.872, 9.802, 7.626], [-1.994, 9.776, 7.75], [1.974, 3.943, 8.955], [-1.944, 3.938, 8.991], [-5.938, 7.894, 9.101], [-1.967, 7.733, 9.112], [0.053, 4.642, 10.196], [0.079, 7.038, 10.274], [-0.098, 0.187, 10.483], [-3.982, 7.744, 10.468], [-0.997, 2.329, 11.459], [-3.494, 9.822, 11.483], [0.401, 4.075, 12.513], [0.155, 7.011, 12.718], [-4.117, 7.274, 12.878], [3.267, 3.992, 13.069], [-1.962, 9.458, 13.21], [1.256, 2.089, 13.38], [-1.472, 5.083, 13.432], [-1.613, 2.105, 13.956], [-4.305, 9.63, 14.008], [-2.008, 7.297, 14.171], [-3.702, 5.081, 14.171], [-6.34, 7.746, 14.22], [0.706, 4.388, 14.857], [1.14, 2.219, 15.693], [-1.462, 4.837, 15.723], [-4.132, 7.406, 15.798], [0.402, 6.874, 15.909], [3.199, 4.115, 15.926], [-2.149, 9.388, 15.968], [-1.168, 2.518, 17.021], [-4.465, 9.721, 17.074], [-3.761, 5.135, 17.097], [-1.81, 7.072, 17.1], [-6.389, 7.767, 17.101], [0.818, 4.5, 17.194], [1.102, 2.201, 18.545], [-1.488, 4.8, 18.544], [-4.088, 7.441, 18.468], [3.096, 4.16, 18.508], [0.478, 6.777, 18.506], [-2.153, 9.387, 18.513], [-6.368, 7.751, 19.855], [-1.163, 2.532, 19.845], [-3.78, 5.16, 19.837], [-4.443, 9.715, 19.841], [0.81, 4.498, 19.884], [-1.808, 7.099, 19.851], [3.106, 4.163, 21.208], [0.476, 6.789, 21.21], [-2.155, 9.388, 21.219], [1.119, 2.202, 21.211], [-1.486, 4.821, 21.214], [-4.088, 7.437, 21.214], [-4.438, 9.728, 22.563], [0.811, 4.492, 22.565], [-1.806, 7.098, 22.588], [-6.379, 7.763, 22.572], [-1.165, 2.544, 22.58], [-3.776, 5.139, 22.542], [1.104, 2.215, 23.959], [-1.489, 4.822, 23.923], [-4.074, 7.416, 23.863], [3.082, 4.182, 23.904], [0.471, 6.764, 23.923], [-2.137, 9.388, 23.904]]}}], "notes_on_the_results": {"notes": ["at hole barriers under 0.13 eV the Fermi level is inside r²SCAN's own valence band, whose holes may hold the barrier up", "in all of its cells the two crystals have mixed, so the interface isn't abrupt: the barrier there is that of the mixed layer found, and not of the contact's own crystal and face, and the interface energy includes the heat of that reaction, as far as this thin cell and short search let it go", "the search could add or remove atoms at the chemical potentials given, as if from a reservoir, and the interface energy includes what that gained; had the two crystals been their only source, with pure elements left over, the same cells would give −0.11 J/m², or less if those elements reacted in turn"]}, "run_times": ["structure search with the learned potential PET-MAD, 4 runs (133 to 157 atoms): 727 to 1,065 s each on 16 vCPUs (AMD EPYC).", "r²SCAN relaxation in our DFT code, 2 runs (144 to 157 atoms): 219 to 229 s each on 16 vCPUs (AMD EPYC).", "r²SCAN single point in our DFT code (157 atoms): 1,385 s on 16 vCPUs (AMD EPYC).", "r²SCAN single point in our DFT code (144 atoms): 146 s on 16 vCPUs (AMD EPYC)."]}